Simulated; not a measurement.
{"formula": "HgBeTe2", "space_group": "Pna2_1", "property": "Pockels effect", "method": {"name": "r²SCAN perturbation theory for χ⁽²⁾, the Raman tensors and the Born charges, and r²SCAN+rVV10 finite displacements for the vibrations at Γ, in a clamped cell at 0 K and at low optical frequency", "program": "The DFT code, with our own scripts for combining those by Veithen, Gonze and Ghosez's formula", "known_error": "In our tests on three crystals whose gaps in r²SCAN are under 1.5 eV, CdSe's r was 0.9 times the measured one, GaAs's 1.4 times, and CuCl's had the wrong sign."}, "notes": ["r is in Voigt's notation, with x, y and z along a, b and c. Symmetry gives the entries that aren't listed, and all change sign in the inverted crystal.", "Each largest value is over all polarisations of the light and directions of the field. The field's sense, which isn't given, is the one that makes r positive, and its parts' signs follow that.", "A field E changes the refractive index n by −n³rE/2.", "The tests that give the known error had no compound of Hg.", "The values leave out spin–orbit coupling.", "The remaining notes are on the crystal's structure and ground state.", "The gap in r²SCAN+rVV10 is typically 20 to 30% too narrow, by our tests.", "With spin–orbit coupling a gap in r²SCAN+rVV10 is usually too narrow, so it needn't be nearer the real one than the gap without."], "values": {"largest_r_pm_per_V": 8.03, "largest_n3r_pm_per_V": 232, "largest_n3r_over_the_permittivity_along_the_field_pm_per_V": 16.3, "of_the_largest_r": {"light_polarised": "along c", "field": "along c", "electrons_part_pm_per_V": 5.41, "ions_part_pm_per_V": 2.62, "clamped_permittivity_along_the_field": 14.2, "vibrations_that_give_most": [{"frequency_cm-1": 70, "part_pm_per_V": 2.0, "kinetic_energy": "70% on Te and 25% on Hg"}, {"frequency_cm-1": 31, "part_pm_per_V": 0.71, "kinetic_energy": "74% on Hg and 26% on Te"}, {"frequency_cm-1": 81, "part_pm_per_V": 0.49, "kinetic_energy": "76% on Te and 20% on Hg"}]}, "r_pm_per_V": {"r33": 8.03, "r23": -5.09, "r51": -3.43, "r42": -3.37, "r13": -2.88}, "electrons_parts_pm_per_V": {"r33": 5.41, "r23": -2.3, "r51": -1.81, "r42": -2.32, "r13": -1.97}, "ions_parts_pm_per_V": {"r33": 2.62, "r23": -2.79, "r51": -1.62, "r42": -1.05, "r13": -0.91}, "refractive_indices_for_light_polarised": {"along a": 2.941, "along b": 3.084, "along c": 3.068}}, "structure": {"cell": {"a": 7.326, "b": 8.576, "c": 7.052}, "sites": [["Hg", "4a", 0.0863, 0.1244, 0], ["Be", "4a", 0.0735, 0.6259, 0.0058], ["Te", "4a", 0.0599, 0.6013, 0.6588], ["Te", "4a", 0.1067, 0.1481, 0.6034]], "relaxed_in": "r²SCAN+rVV10", "starting_structure": "a calculated one from the Alexandria database"}, "ground_state": {"method": "r²SCAN+rVV10", "program": "dft", "energy_above_hull_meV_per_atom": 14, "magnetic_order": "none"}, "notes_on_the_results": {"notes": ["The electrons' response keeps r²SCAN's own gap, which is about 1.5 eV on its k-mesh, though a mesh can miss the band edges. The cell is clamped, as above its acoustic resonances, so the part that a piezoelectric strain adds is left out.", "The product n³r is largest for about the same light and field as r.", "The ratio of n³r to the clamped permittivity along the field is largest for about the same light and field as r."]}, "run_times": {"this_property": ["r²SCAN DFPT Raman tensors and χ⁽²⁾ with their ground state (16 atoms, 48 k-points, 180-point k-mesh for the density and further k-points of its own for the field's response): 38 min on 16 vCPUs (Intel Xeon).", "r²SCAN+rVV10 finite-difference Γ-point phonons with their ground state (16 atoms, 54 k-points): 3.9 min on 16 vCPUs (AMD EPYC).", "r²SCAN DFPT permittivity and Born charges with their ground state (16 atoms, 54 k-points, further k-points of its own for the field's response): 2.5 min on 16 vCPUs (AMD EPYC).", "Together these used 12 vCPU-hours."]}}